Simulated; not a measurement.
{"formula": "GaSb", "space_group": "P6_3mc", "property": "point defect", "of": {"defect": "Pm on Ga's site"}, "method": {"name": "r²SCAN+rVV10 supercell at one k-point, searched from several starting structures in PBEsol, corrected for its size, and set against HSE06's band edges, with the 4f electrons of Pm held in the core, as many as Pm³⁺ has", "program": "VASP 6.6.1, with our DFT code for the band edges and the permittivity, and pydefect 0.10.1 for the correction", "known_error": "This sort of defect wasn't checked systematically, but donors' levels deeper than 0.1 eV were 0.4 eV from measured ones on average, and anion vacancies' 0.6 eV; any level at which the 4f shell of Pm gains or loses an electron is missing, and so is any charge that needs one; formation energies were 0.5 eV off for Schottky and Frenkel pairs, nearly all in halides, and a like calculation of neutral oxygen vacancies was 0.8 eV off."}, "notes": ["The 4f electrons of Pm are held in the core, so any band edge, level or trapping that they would bring is left out.", "The remaining notes are on the crystal's structure and ground state.", "The ground state's two gaps alone don't show whether spin–orbit coupling has inverted the bands.", "With spin–orbit coupling a gap in r²SCAN+rVV10 is usually too narrow, unless the bands are inverted, so it needn't be nearer the real one than the gap without."], "caution": "Some of these results are doubtful; see the notes after them.", "structure": {"cell": {"a": 4.301, "c": 7.094}, "sites": [["Ga", "2b", "1/3", "2/3", 0], ["Sb", "2b", "1/3", "2/3", 0.3737]], "relaxed_in": "r²SCAN+rVV10", "starting_structure": "a calculated one from the Materials Project"}, "values": {"host_band_gap_eV": 0.74, "stable_charges": [0], "transition_levels": [], "formation_energy_with_fermi_level_at_valence_band_top_eV": {"0": 2.21, "-1": 3.44}, "formation_energy_with_fermi_level_in_mid_gap_eV": 2.21, "growth_for_these_energies": {"favours_the_defect": "most", "chemical_potentials_from_elements_at_0_K_eV": {"Pm": -2.89, "Ga": -0.39}, "in_equilibrium_with": ["solid PmSb (structure by analogy)"]}}, "ground_state": {"method": "r²SCAN+rVV10", "program": "our DFT code", "energy_above_hull_meV_per_atom": 12, "magnetic_order": "none"}, "notes_on_the_results": {"notes": ["Charges from +2 to −2 were calculated, in a supercell of 48 atoms whose images lie 11.2 Å apart. There, at one mean-value k-point, away from Γ, VASP relaxed 19 defect structures with PBEsol, and then, with r²SCAN+rVV10, the best at each charge that the defect held. A relaxation stops, often at its first step in the second functional, once it is predicted to gain under 4 meV more in the first or 8 meV in the second, and that gain is counted. One that runs out of steps may have up to 50 meV left. The size correction (after Kumagai and Oba) uses a static permittivity of 14.8 to 15.3 by axis. Across a direct gap of only 0.45 eV that permittivity may be too large, and so the correction too small.", "Aligned by the mean electrostatic potential, HSE06's valence-band top lies 0.13 eV below r²SCAN+rVV10's, and its conduction-band bottom 0.20 eV above r²SCAN+rVV10's, whose gap is 0.41 eV with the supercell's settings. These values leave out spin–orbit coupling, which narrows the ground state's gap by 0.23 eV. Unless it is said below, a deep level stays put while those edges move, so its depth changes by that edge's shift.", "The defect is neutral at every Fermi level, with no level in the gap. No negative state was found to be stable in the gap (though the crossing (0/−1) lies only 0.50 eV inside the conduction band).", "At a charge of 0, it has 6 Sb at 2.92 to 3.37 Å and 4 Ga at 3.04 to 3.44 Å, where Ga had 4 Sb at 2.64 Å (of which 1 Sb is now 4.72 Å away), and lies 2.5 Å off the site.", "With the Fermi level at the valence-band top, the formation energy is 4.81 eV at a charge of −2. By these runs that charge is never stable, and in a larger cell the defect may not keep it.", "At a charge of −1, where it isn't stable, the last carriers may be the band's own, which only so small a cell holds near the defect. At a charge of 0 it has moved so far that it is really an interstitial beside a vacancy. An electron that might trap itself beside it wasn't sought. Only the nearest neighbours are listed, so longer bonds may be left out.", "The remaining notes are on the crystal's structure and ground state.", "The crystal lies 12 meV per atom above another structure of this formula, one from the Materials Project in space group F-43m.", "In r²SCAN+rVV10, a gap as narrow as this crystal's is often half the real one, or less."]}, "run_times": {"this_property": ["Our DFT code, r²SCAN single point, 2 runs (4 atoms): 6 s (108 k-points) and 9 s (486 k-points) on 4 vCPUs.", "Our DFT code, r²SCAN single point with band energies, 2 runs (4 atoms, 245 k-points): 7 s (bands at 15 k-points) and 12 s (bands at 112 k-points) on 4 vCPUs (Intel Xeon).", "Our DFT code, HSE06 single point with band energies (4 atoms, 196 k-points, bands at 2 k-points): 27 s on 16 vCPUs (AMD EPYC).", "Our DFT code, r²SCAN single point with band energies (4 atoms, 196 k-points, bands at 4 k-points): 6 s on 4 vCPUs (AMD EPYC).", "Our DFT code, r²SCAN DFPT Γ-point phonons, permittivity and Born charges with their ground state (4 atoms, 486 k-points, 1,568-point k-mesh for the density and further k-points of its own for the field's response): 68 s on 16 vCPUs (AMD EPYC).", "pydefect, finite-size charge corrections, 18 runs: 2 to 3 s each on 4 vCPUs, summing to 38 s.", "Its runs, timed or not, include those on the perfect crystal, and any on an element, but not those behind its hull of competing phases."]}}